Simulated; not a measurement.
{"material": "amorphous SiO₂/largely crystalline HfO₂ with an oxide layer of Li, at 10.9×10¹⁴ cations/cm²", "family": "thinner and thicker dipole layers between amorphous silica and largely crystalline hafnia", "design": {"dopant": "Li", "codopant": null, "share": 50, "cations": 12}, "added_cations_1e14_per_cm2": {"Li": 10.88}, "method": "Learned potentials made this structure. NEP89 quenched the two films, and PET-MAD relaxed them, and then, with every mass set to 25 u, melted the middle of the stack at 5000 K, held it at 3200 K for 4.5 ps, cooled it to 1400 K in 9 ps and then to 100 K, and relaxed it. r²SCAN at 500 eV (PAW, Γ point, dipole correction) then relaxed it for up to 12 steps, towards 0.12 eV/Å. Atoms tagged 0 stayed where the potentials put them, and those tagged 2 moved as one body. The undoped stacks' and crystalline oxides' values were calculated beforehand in the DFT code, with the same PAW files. A threshold shift is the vacuum step of a blank, which is the same stack with a layer of HfO₂, less this stack's. The blank's layer has as many cations as this one. What HSE06 adds to the blank is taken from a blank with eight. No cell was tested for whether bonds still join the silica to the hafnia.", "check_against_measurements": "At this dose the method failed its check. With La, Al and Y, mean shifts from the blank were 0.37 V off, where predicting no shift gives 0.29, though the three came out in the measured order. From the stack with no layer, which wasn't the check's zero, they were 0.20 V off. The measured values were interpolated or scaled from other doses, and the other elements and quantities are unchecked at this one. No measured shift was compared for Li.", "limits": "There is no silicon channel, gate metal or fixed charge, and the layer was put at the interface by hand. The potentials have no explicit long-range electrostatics. PET-MAD's energies favour large dipoles more than r²SCAN's do, so it probably exaggerates differences between layers. The slab's free faces can set its gap. The melt's height is fixed by an assumed volume for each oxide, which the added thickness mostly repeats.", "note": "This is one small glass. Its step scatters from glass to glass by 0.6 to 1.2 V, depending on the layer, so only the mean of many is a prediction. A state's shares are as the DFT code divides it among the atoms, and another division would give other shares.", "zero_of_the_shifts": "The blank only adds HfO₂ to HfO₂, which should shift nothing, yet its vacuum step lies 0.41 ± 0.05 V from that of the stack with no layer, for an unknown cause. So the zero of these shifts is unsure by about that much, and those from the blank were mostly more negative than the measured ones.", "threshold_shift_of_all_cells_V": {"mean": -1.073, "standard_error": 0.085, "cells": 125, "mean_from_the_stack_with_no_layer": -0.671}, "r2SCAN": {"vacuum_step_hafnia_less_silica_eV": -0.447, "slab_gap_eV": 3.816, "highest_filled_state_shares": {"O": 0.93, "Si": 0.03, "Hf": 0.01, "Li": 0.03}, "lowest_empty_state_shares": {"O": 0.4, "Si": 0.0, "Hf": 0.6, "Li": 0.0}, "threshold_shift_V": -1.267, "largest_force_left_eV_per_angstrom": 0.074, "dopants": {"Li": {"effective_coordination_number": 2.88, "oxygen_bond_angstrom": 1.948, "share_of_its_oxygens_on_Si": 0.67, "share_of_its_oxygens_on_Hf": 0.52}}, "Si_O_Si_bridges": 41, "oxygens_on_one_Si": 14, "O_O_bonds": 0}, "structure_from_the_learned_potentials": {"cell_angstrom": [10.5, 10.5, 28.0], "elements": "O Si Si O O Si Si O O Si O O O O O O Si Si O O O O O Si O O O O O Si O O Si Si Si O O O O O Si O Si O O Si O Si O O O O O O Si Si Si O Si O Si O O O O O Si Si Si O O O O O O O Hf O O Hf Hf O Hf O Hf O O Hf O O O Hf O O Hf O Hf O O Hf O O O O Hf O O O Hf Hf O O O Hf O Hf O Hf O O O Hf O Hf O Hf O O O Hf O O Hf O O Hf O Hf O O O Hf O O Li O Li Li O Li Li O O Li Li Li Li Li Li O Li O", "tags": "011101101001001000001100111100000101100011010011010001100011010011011000122121121211212112122221111211222212211222212111211221121211122122112122111111111111111111", "positions_angstrom": [[3.617, 1.126, 7.459], [10.457, 3.087, 10.946], [8.854, 9.269, 11.163], [8.396, 0.277, 10.539], [2.63, 7.328, 5.633], [6.842, 5.778, 11.951], [2.807, 2.052, 11.499], [6.095, 4.151, 5.87], [7.221, 6.421, 13.375], [1.507, 3.139, 6.255], [9.418, 0.23, 6.086], [1.877, 8.352, 10.002], [2.141, 4.634, 6.016], [0.182, 6.115, 6.078], [6.165, 2.861, 10.209], [10.441, 2.784, 5.923], [6.279, 2.517, 6.06], [1.749, 6.162, 6.409], [7.219, 9.412, 6.938], [8.988, 1.961, 8.009], [0.001, 1.717, 9.948], [9.537, 0.517, 14.0], [2.459, 2.173, 5.359], [8.832, 9.543, 7.039], [6.254, 4.295, 12.432], [4.39, 8.887, 10.959], [8.576, 7.873, 10.43], [2.029, 8.041, 12.613], [9.32, 8.074, 6.643], [2.61, 7.685, 8.728], [4.846, 8.746, 6.399], [6.202, 2.205, 7.659], [6.778, 5.261, 6.86], [8.954, 9.533, 14.031], [9.443, 6.507, 7.014], [9.414, 2.836, 12.092], [6.405, 1.599, 12.586], [1.699, 2.822, 7.85], [9.465, 6.393, 8.646], [7.808, 2.2, 5.608], [0.504, 4.794, 15.418], [5.739, 6.579, 11.048], [3.26, 8.761, 6.176], [0.184, 6.677, 11.205], [5.09, 1.649, 5.343], [9.194, 1.832, 6.385], [2.931, 1.531, 9.912], [0.999, 8.066, 11.388], [9.324, 9.931, 8.538], [8.138, 5.492, 11.012], [3.969, 6.852, 9.042], [2.619, 8.9, 7.654], [6.53, 4.688, 8.36], [1.108, 3.243, 15.597], [5.78, 2.835, 11.825], [3.077, 2.262, 8.486], [6.088, 8.315, 7.306], [6.265, 6.781, 6.815], [9.364, 6.291, 10.296], [10.184, 4.408, 10.042], [3.602, 1.123, 5.828], [4.133, 2.876, 11.879], [8.343, 5.433, 6.515], [1.749, 6.509, 8.016], [8.024, 9.371, 12.571], [7.694, 9.459, 15.102], [5.746, 3.326, 8.737], [9.306, 0.879, 9.297], [5.028, 7.682, 10.102], [5.972, 8.356, 8.938], [3.092, 10.142, 5.326], [4.138, 3.494, 8.586], [2.545, 9.579, 15.034], [0.162, 7.927, 20.651], [0.211, 9.678, 22.606], [8.883, 0.86, 16.972], [1.577, 9.676, 21.131], [5.197, 9.433, 13.685], [1.027, 0.896, 16.893], [6.826, 2.669, 21.149], [10.359, 8.054, 18.58], [5.414, 0.924, 20.661], [5.308, 1.06, 18.382], [1.932, 4.477, 17.674], [9.417, 4.42, 22.241], [1.232, 9.693, 18.951], [8.27, 9.674, 22.671], [0.059, 4.46, 18.58], [3.636, 8.296, 17.608], [7.937, 4.419, 20.862], [1.373, 2.49, 18.99], [6.826, 6.17, 21.149], [3.012, 9.674, 22.665], [8.271, 6.174, 22.671], [1.576, 2.675, 21.128], [6.56, 7.716, 16.988], [5.331, 7.742, 18.502], [4.324, 3.001, 17.633], [6.552, 2.609, 18.983], [6.829, 9.671, 21.145], [9.125, 9.704, 18.85], [1.127, 8.024, 16.947], [5.456, 2.67, 22.622], [5.41, 4.419, 20.663], [1.576, 6.176, 21.131], [2.692, 7.926, 20.847], [9.309, 6.142, 18.903], [7.94, 7.921, 20.858], [9.416, 7.922, 22.241], [5.614, 4.36, 18.369], [6.919, 4.581, 16.851], [5.411, 7.915, 20.662], [8.27, 2.669, 22.674], [9.418, 0.923, 22.24], [5.456, 6.168, 22.622], [3.344, 9.466, 13.231], [0.16, 4.425, 20.649], [10.223, 0.96, 18.53], [6.217, 0.601, 16.743], [6.274, 9.658, 18.889], [0.213, 2.675, 22.606], [2.331, 2.546, 17.232], [3.453, 0.694, 17.749], [4.159, 4.423, 22.243], [5.455, 9.672, 22.612], [2.453, 6.434, 17.333], [1.344, 6.428, 19.017], [2.694, 0.924, 20.845], [9.025, 7.969, 17.024], [4.159, 7.922, 22.243], [6.677, 6.144, 19.021], [10.14, 4.907, 14.098], [7.764, 9.688, 17.149], [2.69, 4.428, 20.847], [0.212, 6.174, 22.607], [2.27, 9.721, 17.006], [0.165, 0.929, 20.649], [4.16, 0.922, 22.241], [2.798, 0.61, 12.233], [9.404, 2.863, 18.551], [7.943, 0.922, 20.854], [8.059, 6.234, 17.358], [3.013, 2.675, 22.658], [3.013, 6.177, 22.662], [6.149, 0.157, 14.828], [1.504, 2.996, 11.614], [9.178, 3.96, 8.62], [7.937, 2.528, 17.423], [9.869, 8.231, 14.098], [1.01, 7.798, 14.78], [8.41, 1.418, 12.608], [10.474, 9.34, 11.405], [9.901, 5.096, 16.68], [6.169, 10.229, 12.232], [6.608, 8.159, 14.004], [3.061, 10.07, 10.29], [6.98, 4.762, 14.317], [10.469, 3.15, 13.533], [10.171, 1.194, 15.557], [4.299, 5.909, 18.064], [9.297, 6.499, 13.542], [1.721, 5.914, 15.505]]}, "structure_after_r2SCAN": {"cell_angstrom": [10.5, 10.5, 28.0], "elements": "O Si Si O O Si Si O O Si O O O O O O Si Si O O O O O Si O O O O O Si O O Si Si Si O O O O O Si O Si O O Si O Si O O O O O O Si Si Si O Si O Si O O O O O Si Si Si O O O O O O O Hf O O Hf Hf O Hf O Hf O O Hf O O O Hf O O Hf O Hf O O Hf O O O O Hf O O O Hf Hf O O O Hf O Hf O Hf O O O Hf O Hf O Hf O O O Hf O O Hf O O Hf O Hf O O O Hf O O Li O Li Li O Li Li O O Li Li Li Li Li Li O Li O", "tags": "011101101001001000001100111100000101100011010011010001100011010011011000122121121211212112122221111211222212211222212111211221121211122122112122111111111111111111", "positions_angstrom": [[3.617, 1.126, 7.459], [10.427, 3.085, 10.911], [8.792, 9.285, 11.108], [8.345, 0.301, 10.494], [2.63, 7.328, 5.633], [6.795, 5.791, 11.961], [2.772, 2.087, 11.481], [6.095, 4.151, 5.87], [7.123, 6.46, 13.384], [1.507, 3.139, 6.255], [9.418, 0.23, 6.086], [1.841, 8.348, 9.983], [2.141, 4.634, 6.016], [0.182, 6.115, 6.078], [6.155, 2.864, 10.212], [10.441, 2.784, 5.923], [6.279, 2.517, 6.06], [1.749, 6.162, 6.409], [7.219, 9.412, 6.938], [8.988, 1.961, 8.009], [0.007, 1.697, 9.938], [9.451, 0.542, 13.889], [2.459, 2.173, 5.359], [8.832, 9.543, 7.039], [6.217, 4.304, 12.43], [4.354, 8.904, 10.918], [8.52, 7.876, 10.394], [1.947, 8.067, 12.595], [9.32, 8.074, 6.643], [2.61, 7.685, 8.728], [4.846, 8.746, 6.399], [6.202, 2.205, 7.659], [6.778, 5.261, 6.86], [8.824, 9.58, 13.947], [9.443, 6.507, 7.014], [9.376, 2.826, 12.042], [6.338, 1.599, 12.586], [1.699, 2.822, 7.85], [9.465, 6.393, 8.646], [7.808, 2.2, 5.608], [0.3, 4.921, 15.277], [5.699, 6.581, 11.044], [3.26, 8.761, 6.176], [0.136, 6.688, 11.187], [5.09, 1.649, 5.343], [9.194, 1.832, 6.385], [2.918, 1.54, 9.908], [0.941, 8.08, 11.354], [9.324, 9.931, 8.538], [8.097, 5.513, 11.026], [3.969, 6.852, 9.042], [2.619, 8.9, 7.654], [6.53, 4.688, 8.36], [0.9, 3.364, 15.446], [5.743, 2.851, 11.82], [3.077, 2.262, 8.486], [6.088, 8.315, 7.306], [6.265, 6.781, 6.815], [9.318, 6.306, 10.292], [10.139, 4.401, 10.012], [3.602, 1.123, 5.828], [4.098, 2.912, 11.86], [8.343, 5.433, 6.515], [1.749, 6.509, 8.016], [7.922, 9.391, 12.487], [7.548, 9.571, 14.992], [5.746, 3.326, 8.737], [9.298, 0.882, 9.287], [5.013, 7.692, 10.092], [5.972, 8.356, 8.938], [3.092, 10.142, 5.326], [4.138, 3.494, 8.586], [2.426, 9.662, 14.962], [-0.107, 8.059, 20.496], [-0.058, 9.81, 22.451], [8.647, 1.001, 16.823], [1.308, 9.808, 20.976], [5.099, 9.469, 13.635], [0.802, 1.023, 16.746], [6.556, 2.802, 20.995], [10.123, 8.173, 18.43], [5.145, 1.057, 20.506], [5.077, 1.193, 18.224], [1.698, 4.601, 17.535], [9.148, 4.553, 22.087], [0.986, 9.826, 18.811], [8.0, 9.806, 22.517], [-0.175, 4.585, 18.427], [3.381, 8.42, 17.533], [7.668, 4.552, 20.708], [1.125, 2.624, 18.838], [6.556, 6.303, 20.994], [2.743, 9.807, 22.511], [8.002, 6.306, 22.516], [1.307, 2.808, 20.974], [6.314, 7.848, 16.821], [5.099, 7.869, 18.344], [4.1, 3.13, 17.446], [6.311, 2.752, 18.822], [6.56, 9.804, 20.99], [8.889, 9.838, 18.697], [0.896, 8.15, 16.803], [5.186, 2.802, 22.467], [5.141, 4.551, 20.508], [1.306, 6.309, 20.976], [2.422, 8.059, 20.692], [9.064, 6.264, 18.751], [7.671, 8.054, 20.703], [9.146, 8.055, 22.086], [5.381, 4.489, 18.182], [6.691, 4.715, 16.646], [5.142, 8.047, 20.508], [8.001, 2.802, 22.52], [9.148, 1.055, 22.085], [5.187, 6.3, 22.467], [3.253, 9.502, 13.2], [-0.109, 4.557, 20.495], [9.991, 1.094, 18.377], [5.984, 0.729, 16.591], [6.037, 9.788, 18.742], [-0.056, 2.808, 22.452], [2.106, 2.674, 17.085], [3.214, 0.836, 17.64], [3.89, 4.556, 22.089], [5.186, 9.804, 22.458], [2.221, 6.559, 17.2], [1.096, 6.548, 18.868], [2.425, 1.056, 20.69], [8.787, 8.092, 16.894], [3.89, 8.055, 22.089], [6.441, 6.264, 18.851], [9.951, 4.987, 13.948], [7.54, 9.824, 17.029], [2.421, 4.56, 20.693], [-0.058, 6.306, 22.453], [2.044, 9.849, 16.908], [-0.104, 1.062, 20.495], [3.891, 1.055, 22.087], [2.74, 0.653, 12.218], [9.169, 2.998, 18.392], [7.673, 1.054, 20.7], [7.828, 6.372, 17.206], [2.744, 2.807, 22.503], [2.744, 6.309, 22.508], [6.035, 0.305, 14.677], [1.472, 3.032, 11.584], [9.033, 4.01, 8.647], [7.7, 2.655, 17.283], [9.724, 8.271, 14.028], [0.888, 7.889, 14.661], [8.346, 1.44, 12.548], [10.412, 9.351, 11.343], [9.691, 5.234, 16.524], [6.092, 10.221, 12.163], [6.466, 8.198, 14.03], [3.02, 10.089, 10.272], [6.863, 4.816, 14.409], [10.402, 3.234, 13.478], [9.957, 1.321, 15.434], [4.077, 6.036, 17.887], [9.14, 6.582, 13.475], [1.521, 6.034, 15.362]]}, "run_times": ["melt and quench of 2 cells with the learned potential PET-MAD, 64 runs (162 atoms): 2,382 to 5,534 s each on 4 vCPUs (AMD EPYC, Intel Xeon).", "r²SCAN relaxation, 125 runs (162 atoms): 84 to 815 s each on 16 vCPUs (AMD EPYC, Intel Xeon).", "HSE06 single point, 4 runs (162 atoms): 413 to 590 s each on 16 vCPUs (AMD EPYC)."]}